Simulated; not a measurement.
{"formula": "CaLaPt10Sb2", "space_group": "R-3", "property": "Bader charges", "method": {"name": "r²SCAN, with Bader's analysis of the density", "program": "our DFT code", "known_error": "In our tests on over 100 crystals, our DFT code's and VASP's mean charges of an element differed by 0.01 e in the median, and by about 0.3 e at most, in perchlorates, where our DFT code's match a calculation with all the electrons."}, "notes": ["Sites are numbered by element in the order of the structure's list, and are given only where an element's atoms differ by 0.05 e or more.", "A Bader charge is not an oxidation state: in a salt it's usually smaller, and in an alloy it also counts how the atoms share the space.", "Our own script averages the atoms' charges, and gives any maximum of the density on a bond between two like atoms of a non-metal or metalloid to those atoms.", "Electrons between the atoms, as in an electride, count as an atom's unless the density has a maximum there.", "The values leave out spin–orbit coupling."], "values": {"mean_charges_e": {"Ca": 1.48, "La": 1.72, "Pt": -0.49, "Sb": 0.85}, "charges_of_unlike_sites_e": {"Pt1": -0.4, "Pt2": -0.66, "Pt3": -0.46}, "mean_basin_volumes_Å3": {"Ca": 13.0, "La": 18.8, "Pt": 19.3, "Sb": 17.8}}, "structure": {"cell": {"a": 5.377, "c": 31.173}, "sites": [["Ca", "3a", 0, 0, 0], ["La", "3b", 0, 0, 0.5], ["Pt", "6c", 0, 0, 0.1659], ["Pt", "6c", 0, 0, 0.3123], ["Pt", "18f", 0.0019, 0.4478, 0.5733], ["Sb", "6c", 0, 0, 0.3932]], "relaxed_in": "r²SCAN", "starting_structure": "a calculated one, made by putting other elements into a structure from the Materials Project or the Crystallography Open Database and relaxing it with the learned potential PET-OMat"}, "ground_state": {"method": "r²SCAN", "program": "our DFT code", "energy_above_hull_meV_per_atom": 25, "magnetic_order": "none"}, "run_times": {"this_property": ["Our DFT code, r²SCAN single point with Bader charges (14 atoms, 392 k-points): 15 s on 16 vCPUs (AMD EPYC)."]}}